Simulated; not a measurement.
{"series": "the reactions of one bond (at Ga11–O101, one of the stack's own Ga–O bonds) in a stack of amorphous Al₂O₃ on amorphous In₃GaZn₂O₈, by the reagent", "what_changes": "the reagent", "about": "These values are gathered from the members' own records, and the series may have further members that aren't given here. A pair of members is compared in the methods that have both. The methods disagree on it if two put it in opposite orders, each by more than any stated margin, and it's otherwise too close to tell if one is within that margin. Signs are counted likewise. A percentage is null where the mean size is within the margin. Agreement between methods doesn't show that they're right.", "quantities": [{"quantity": "the barrier from the start, in eV", "methods_and_checks": ["Plane-wave PAW DFT, with waves that fade out about a cutoff of 510 eV and end at 561, the one k-point (¼, ¼, ¼) and 0.01 eV of Gaussian smearing. A learned potential proposed each route, and r²SCAN and HSE06 each relaxed its ends and its elastic band, unless a member's note says otherwise. The other hybrids are single points on HSE06's path, and the other functionals on r²SCAN's. Each member has its own lowest route, so the partner atoms can differ, as well as what the series changes. A route has a start and an end. Each is this route's own local minimum, with the reactants or the products side by side, and their lowest form can lie well under it. Against 10 measured activation energies of H₂'s reaction with dangling bonds and of the H's loss, with zero-point terms, HSE06 was 0.35 eV off on average (16% of their size). That missed our marks, but beat predicting no change between like cases. The others' mean misses were: HISS 0.36 eV (17%), r²SCAN 0.39 eV (18%). At the Si and Ge of a channel, its barriers counted from H₂ in the gas were on average 0.33 eV too low (21%), and its energies to free an H atom 0.48 eV too high (18%). Some of the measured barriers count from H₂ dissolved in the oxide, which could move that first error by 0.1 eV (6%) either way. Those are all in Si, SiGe, SiC or SiO₂, and no other material's, passivant's or step's energy was checked."], "members": [{"member": "HF", "note": "The step is Ga–O + HF → Ga–F + H–O. In HSE06 the program warned that an end may lie above its minimum, which would make the barrier from it too low. In r²SCAN the end lies under 0.03 eV below the top, and so is hardly a minimum. The two paths differ in whether Zn43–O85 and Zn43–O104 change, so some of the functionals' spread may come from that.", "HSE06": 0.2, "HISS": 0.17, "r²SCAN": 0.23, "r²SCAN+rVV10": 0.24, "RPBE": 0.37}, {"member": "H₂", "note": "The step is Ga–O + H₂ → Ga–H + H–O.", "HSE06": 1.4, "HISS": 1.44, "r²SCAN": 1.43, "r²SCAN+rVV10": 1.43, "RPBE": 1.5}, {"member": "H₂O", "note": "The step is Ga–O + H₂O → Ga–OH + H–O. In HSE06 the end lies under 0.03 eV below the top, and so is hardly a minimum. In r²SCAN an atom over 5 Å away moves by over 0.4 Å between the ends, so the energies may include a change in the stack itself. In r²SCAN another route's end, with the products placed otherwise, lies 0.08 eV under this one's, so the barrier from there is that much higher. The two paths differ in whether In36–O261, Ga15–O203 and In39–O242 change, so some of the functionals' spread may come from that.", "HSE06": 0.87, "HISS": 0.81, "r²SCAN": 0.92, "r²SCAN+rVV10": 0.93, "RPBE": 1.02}, {"member": "NH₃", "note": "The step is Ga–O + NH₃ → Ga–NH₂ + H–O. In r²SCAN the program warned that the band's barrier is doubtful. In r²SCAN no point of the path is higher than its end, which stands for the top. HSE06 gave no path of its own. Its end relaxed to the start's bonds, or most of the way. The hybrids' values are single points on r²SCAN's path. In r²SCAN another route's end, with the products placed otherwise, lies 0.49 eV under this one's, so the barrier from there is that much higher.", "HSE06": 1.56, "HISS": 1.6, "r²SCAN": 1.5, "r²SCAN+rVV10": 1.48, "RPBE": 1.54}], "agreement": {"margin": 0.05, "all methods": {"on_each_member's_sign": {"agree": 4, "disagree": 0}, "on_each_pair's_order": {"agree": 5, "disagree": 0, "too_close_to_tell": 1}}, "HISS against HSE06": {"on_each_member's_sign": {"agree": 4, "disagree": 0}, "on_each_pair's_order": {"agree": 6, "disagree": 0}, "mean_difference": -0.0025, "mean_absolute_difference_as_percent_of_the_mean_size": 4.2, "mean_absolute_difference_in_changes_between_members_as_percent_of_their_mean_size": 8.0}, "r²SCAN against HSE06": {"on_each_member's_sign": {"agree": 4, "disagree": 0}, "on_each_pair's_order": {"agree": 6, "disagree": 0}, "mean_difference": 0.0125, "mean_absolute_difference_as_percent_of_the_mean_size": 4.2, "mean_absolute_difference_in_changes_between_members_as_percent_of_their_mean_size": 7.2}, "r²SCAN+rVV10 against HSE06": {"on_each_member's_sign": {"agree": 4, "disagree": 0}, "on_each_pair's_order": {"agree": 5, "disagree": 0, "too_close_to_tell": 1}, "mean_difference": 0.0125, "mean_absolute_difference_as_percent_of_the_mean_size": 5.2, "mean_absolute_difference_in_changes_between_members_as_percent_of_their_mean_size": 9.3}, "RPBE against HSE06": {"on_each_member's_sign": {"agree": 4, "disagree": 0}, "on_each_pair's_order": {"agree": 5, "disagree": 0, "too_close_to_tell": 1}, "mean_difference": 0.1, "mean_absolute_difference_as_percent_of_the_mean_size": 10.9, "mean_absolute_difference_in_changes_between_members_as_percent_of_their_mean_size": 13.4}}}, {"quantity": "the reverse barrier, in eV", "methods_and_checks": ["Plane-wave PAW DFT, with waves that fade out about a cutoff of 510 eV and end at 561, the one k-point (¼, ¼, ¼) and 0.01 eV of Gaussian smearing. A learned potential proposed each route, and r²SCAN and HSE06 each relaxed its ends and its elastic band, unless a member's note says otherwise. The other hybrids are single points on HSE06's path, and the other functionals on r²SCAN's. Each member has its own lowest route, so the partner atoms can differ, as well as what the series changes. A route has a start and an end. Each is this route's own local minimum, with the reactants or the products side by side, and their lowest form can lie well under it. Against 10 measured activation energies of H₂'s reaction with dangling bonds and of the H's loss, with zero-point terms, HSE06 was 0.35 eV off on average (16% of their size). That missed our marks, but beat predicting no change between like cases. The others' mean misses were: HISS 0.36 eV (17%), r²SCAN 0.39 eV (18%). At the Si and Ge of a channel, its barriers counted from H₂ in the gas were on average 0.33 eV too low (21%), and its energies to free an H atom 0.48 eV too high (18%). Some of the measured barriers count from H₂ dissolved in the oxide, which could move that first error by 0.1 eV (6%) either way. Those are all in Si, SiGe, SiC or SiO₂, and no other material's, passivant's or step's energy was checked."], "members": [{"member": "HF", "note": "The step is Ga–O + HF → Ga–F + H–O. In HSE06 the program warned that an end may lie above its minimum, which would make the barrier from it too low. In r²SCAN the end lies under 0.03 eV below the top, and so is hardly a minimum. The two paths differ in whether Zn43–O85 and Zn43–O104 change, so some of the functionals' spread may come from that.", "HSE06": 0.06, "HISS": 0.17, "r²SCAN": 0.03, "r²SCAN+rVV10": 0.02, "RPBE": 0.0}, {"member": "H₂", "note": "The step is Ga–O + H₂ → Ga–H + H–O.", "HSE06": 0.25, "HISS": 0.36, "r²SCAN": 0.18, "r²SCAN+rVV10": 0.17, "RPBE": 0.07}, {"member": "H₂O", "note": "The step is Ga–O + H₂O → Ga–OH + H–O. In HSE06 the end lies under 0.03 eV below the top, and so is hardly a minimum. In r²SCAN an atom over 5 Å away moves by over 0.4 Å between the ends, so the energies may include a change in the stack itself. In r²SCAN another route's end, with the products placed otherwise, lies 0.08 eV under this one's, so the barrier from there is that much higher. The two paths differ in whether In36–O261, Ga15–O203 and In39–O242 change, so some of the functionals' spread may come from that.", "HSE06": 0.02, "HISS": 0.05, "r²SCAN": 0.04, "r²SCAN+rVV10": 0.05, "RPBE": 0.17}, {"member": "NH₃", "note": "The step is Ga–O + NH₃ → Ga–NH₂ + H–O. In r²SCAN the program warned that the band's barrier is doubtful. In r²SCAN no point of the path is higher than its end, which stands for the top. HSE06 gave no path of its own. Its end relaxed to the start's bonds, or most of the way. The hybrids' values are single points on r²SCAN's path. In r²SCAN another route's end, with the products placed otherwise, lies 0.49 eV under this one's, so the barrier from there is that much higher.", "HSE06": 0.0, "HISS": 0.0, "r²SCAN": 0.0, "r²SCAN+rVV10": 0.0, "RPBE": 0.0}], "agreement": {"margin": 0.05, "all methods": {"on_each_member's_sign": {"agree": 1, "disagree": 0, "too_close_to_tell": 3}, "on_each_pair's_order": {"agree": 2, "disagree": 2, "too_close_to_tell": 2}}, "HISS against HSE06": {"on_each_member's_sign": {"agree": 2, "disagree": 0, "too_close_to_tell": 2}, "on_each_pair's_order": {"agree": 4, "disagree": 0, "too_close_to_tell": 2}, "mean_difference": 0.0625, "mean_absolute_difference_as_percent_of_the_mean_size": 75.8, "mean_absolute_difference_in_changes_between_members_as_percent_of_their_mean_size": 51.9}, "r²SCAN against HSE06": {"on_each_member's_sign": {"agree": 1, "disagree": 0, "too_close_to_tell": 3}, "on_each_pair's_order": {"agree": 3, "disagree": 0, "too_close_to_tell": 3}, "mean_difference": -0.02, "mean_absolute_difference_as_percent_of_the_mean_size": 36.4, "mean_absolute_difference_in_changes_between_members_as_percent_of_their_mean_size": 38.0}, "r²SCAN+rVV10 against HSE06": {"on_each_member's_sign": {"agree": 1, "disagree": 0, "too_close_to_tell": 3}, "on_each_pair's_order": {"agree": 3, "disagree": 0, "too_close_to_tell": 3}, "mean_difference": -0.0225, "mean_absolute_difference_as_percent_of_the_mean_size": 45.5, "mean_absolute_difference_in_changes_between_members_as_percent_of_their_mean_size": 46.8}, "RPBE against HSE06": {"on_each_member's_sign": {"agree": 1, "disagree": 0, "too_close_to_tell": 3}, "on_each_pair's_order": {"agree": 2, "disagree": 1, "too_close_to_tell": 3}, "mean_difference": -0.0225, "mean_absolute_difference_as_percent_of_the_mean_size": 118.2, "mean_absolute_difference_in_changes_between_members_as_percent_of_their_mean_size": 132.9}}}, {"quantity": "the reaction energy, in eV", "methods_and_checks": ["Plane-wave PAW DFT, with waves that fade out about a cutoff of 510 eV and end at 561, the one k-point (¼, ¼, ¼) and 0.01 eV of Gaussian smearing. A learned potential proposed each route, and r²SCAN and HSE06 each relaxed its ends and its elastic band, unless a member's note says otherwise. The other hybrids are single points on HSE06's path, and the other functionals on r²SCAN's. Each member has its own lowest route, so the partner atoms can differ, as well as what the series changes. A route has a start and an end. Each is this route's own local minimum, with the reactants or the products side by side, and their lowest form can lie well under it. Against 10 measured activation energies of H₂'s reaction with dangling bonds and of the H's loss, with zero-point terms, HSE06 was 0.35 eV off on average (16% of their size). That missed our marks, but beat predicting no change between like cases. The others' mean misses were: HISS 0.36 eV (17%), r²SCAN 0.39 eV (18%). At the Si and Ge of a channel, its barriers counted from H₂ in the gas were on average 0.33 eV too low (21%), and its energies to free an H atom 0.48 eV too high (18%). Some of the measured barriers count from H₂ dissolved in the oxide, which could move that first error by 0.1 eV (6%) either way. Those are all in Si, SiGe, SiC or SiO₂, and no other material's, passivant's or step's energy was checked."], "members": [{"member": "HF", "note": "The step is Ga–O + HF → Ga–F + H–O. In HSE06 the program warned that an end may lie above its minimum, which would make the barrier from it too low. In r²SCAN the end lies under 0.03 eV below the top, and so is hardly a minimum. The two paths differ in whether Zn43–O85 and Zn43–O104 change, so some of the functionals' spread may come from that.", "HSE06": 0.14, "HISS": 0.0, "r²SCAN": 0.2, "r²SCAN+rVV10": 0.22, "RPBE": 0.37}, {"member": "H₂", "note": "The step is Ga–O + H₂ → Ga–H + H–O.", "HSE06": 1.14, "HISS": 1.08, "r²SCAN": 1.25, "r²SCAN+rVV10": 1.26, "RPBE": 1.43}, {"member": "H₂O", "note": "The step is Ga–O + H₂O → Ga–OH + H–O. In HSE06 the end lies under 0.03 eV below the top, and so is hardly a minimum. In r²SCAN an atom over 5 Å away moves by over 0.4 Å between the ends, so the energies may include a change in the stack itself. In r²SCAN another route's end, with the products placed otherwise, lies 0.08 eV under this one's, so the barrier from there is that much higher. The two paths differ in whether In36–O261, Ga15–O203 and In39–O242 change, so some of the functionals' spread may come from that.", "HSE06": 0.84, "HISS": 0.76, "r²SCAN": 0.89, "r²SCAN+rVV10": 0.88, "RPBE": 0.85}, {"member": "NH₃", "note": "The step is Ga–O + NH₃ → Ga–NH₂ + H–O. In r²SCAN the program warned that the band's barrier is doubtful. In r²SCAN no point of the path is higher than its end, which stands for the top. HSE06 gave no path of its own. Its end relaxed to the start's bonds, or most of the way. The hybrids' values are single points on r²SCAN's path. In r²SCAN another route's end, with the products placed otherwise, lies 0.49 eV under this one's, so the barrier from there is that much higher.", "HSE06": 1.56, "HISS": 1.6, "r²SCAN": 1.5, "r²SCAN+rVV10": 1.48, "RPBE": 1.54}], "agreement": {"margin": 0.05, "all methods": {"on_each_member's_sign": {"agree": 3, "disagree": 0, "too_close_to_tell": 1}, "on_each_pair's_order": {"agree": 6, "disagree": 0}}, "HISS against HSE06": {"on_each_member's_sign": {"agree": 3, "disagree": 0, "too_close_to_tell": 1}, "on_each_pair's_order": {"agree": 6, "disagree": 0}, "mean_difference": -0.06, "mean_absolute_difference_as_percent_of_the_mean_size": 8.7, "mean_absolute_difference_in_changes_between_members_as_percent_of_their_mean_size": 12.3}, "r²SCAN against HSE06": {"on_each_member's_sign": {"agree": 4, "disagree": 0}, "on_each_pair's_order": {"agree": 6, "disagree": 0}, "mean_difference": 0.04, "mean_absolute_difference_as_percent_of_the_mean_size": 7.6, "mean_absolute_difference_in_changes_between_members_as_percent_of_their_mean_size": 11.4}, "r²SCAN+rVV10 against HSE06": {"on_each_member's_sign": {"agree": 4, "disagree": 0}, "on_each_pair's_order": {"agree": 6, "disagree": 0}, "mean_difference": 0.04, "mean_absolute_difference_as_percent_of_the_mean_size": 8.7, "mean_absolute_difference_in_changes_between_members_as_percent_of_their_mean_size": 14.0}, "RPBE against HSE06": {"on_each_member's_sign": {"agree": 4, "disagree": 0}, "on_each_pair's_order": {"agree": 6, "disagree": 0}, "mean_difference": 0.128, "mean_absolute_difference_as_percent_of_the_mean_size": 14.9, "mean_absolute_difference_in_changes_between_members_as_percent_of_their_mean_size": 25.2}}}, {"quantity": "the top's height over the separated reactants, with the site neutral, any molecule in the gas and any carrier at the band edge of amorphous In₃GaZn₂O₈, in eV", "methods_and_checks": ["Plane-wave PAW DFT, with waves that fade out about a cutoff of 510 eV and end at 561, the one k-point (¼, ¼, ¼) and 0.01 eV of Gaussian smearing. A learned potential proposed each route, and r²SCAN and HSE06 each relaxed its ends and its elastic band, unless a member's note says otherwise. The other hybrids are single points on HSE06's path, and the other functionals on r²SCAN's. Each member has its own lowest route, so the partner atoms can differ, as well as what the series changes. A route has a start and an end. Each is this route's own local minimum, with the reactants or the products side by side, and their lowest form can lie well under it. Against 10 measured activation energies of H₂'s reaction with dangling bonds and of the H's loss, with zero-point terms, HSE06 was 0.35 eV off on average (16% of their size). That missed our marks, but beat predicting no change between like cases. The others' mean misses were: HISS 0.36 eV (17%), r²SCAN 0.39 eV (18%). At the Si and Ge of a channel, its barriers counted from H₂ in the gas were on average 0.33 eV too low (21%), and its energies to free an H atom 0.48 eV too high (18%). Some of the measured barriers count from H₂ dissolved in the oxide, which could move that first error by 0.1 eV (6%) either way. Those are all in Si, SiGe, SiC or SiO₂, and no other material's, passivant's or step's energy was checked."], "members": [{"member": "HF", "note": "The step is Ga–O + HF → Ga–F + H–O. In HSE06 the program warned that an end may lie above its minimum, which would make the barrier from it too low. In r²SCAN the end lies under 0.03 eV below the top, and so is hardly a minimum. The two paths differ in whether Zn43–O85 and Zn43–O104 change, so some of the functionals' spread may come from that.", "HSE06": 0.46, "HISS": 0.36, "r²SCAN": 0.21, "r²SCAN+rVV10": 0.01, "RPBE": 1.14}, {"member": "H₂", "note": "The step is Ga–O + H₂ → Ga–H + H–O.", "HSE06": 1.78, "HISS": 1.76, "r²SCAN": 1.71, "r²SCAN+rVV10": 1.59, "RPBE": 2.22}, {"member": "H₂O", "note": "The step is Ga–O + H₂O → Ga–OH + H–O. In HSE06 the end lies under 0.03 eV below the top, and so is hardly a minimum. In r²SCAN an atom over 5 Å away moves by over 0.4 Å between the ends, so the energies may include a change in the stack itself. In r²SCAN another route's end, with the products placed otherwise, lies 0.08 eV under this one's, so the barrier from there is that much higher. The two paths differ in whether In36–O261, Ga15–O203 and In39–O242 change, so some of the functionals' spread may come from that.", "HSE06": 0.92, "HISS": 0.75, "r²SCAN": 0.68, "r²SCAN+rVV10": 0.43, "RPBE": 1.79}, {"member": "NH₃", "note": "The step is Ga–O + NH₃ → Ga–NH₂ + H–O. In r²SCAN the program warned that the band's barrier is doubtful. In r²SCAN no point of the path is higher than its end, which stands for the top. HSE06 gave no path of its own. Its end relaxed to the start's bonds, or most of the way. The hybrids' values are single points on r²SCAN's path. In r²SCAN another route's end, with the products placed otherwise, lies 0.49 eV under this one's, so the barrier from there is that much higher.", "HSE06": 1.96, "HISS": 1.83, "r²SCAN": 1.64, "r²SCAN+rVV10": 1.31, "RPBE": 2.86}], "agreement": {"margin": 0.05, "all methods": {"on_each_member's_sign": {"agree": 3, "disagree": 0, "too_close_to_tell": 1}, "on_each_pair's_order": {"agree": 5, "disagree": 1}}, "HISS against HSE06": {"on_each_member's_sign": {"agree": 4, "disagree": 0}, "on_each_pair's_order": {"agree": 6, "disagree": 0}, "mean_difference": -0.105, "mean_absolute_difference_as_percent_of_the_mean_size": 8.2, "mean_absolute_difference_in_changes_between_members_as_percent_of_their_mean_size": 9.0}, "r²SCAN against HSE06": {"on_each_member's_sign": {"agree": 4, "disagree": 0}, "on_each_pair's_order": {"agree": 5, "disagree": 1}, "mean_difference": -0.22, "mean_absolute_difference_as_percent_of_the_mean_size": 17.2, "mean_absolute_difference_in_changes_between_members_as_percent_of_their_mean_size": 14.2}, "r²SCAN+rVV10 against HSE06": {"on_each_member's_sign": {"agree": 3, "disagree": 0, "too_close_to_tell": 1}, "on_each_pair's_order": {"agree": 5, "disagree": 1}, "mean_difference": -0.445, "mean_absolute_difference_as_percent_of_the_mean_size": 34.8, "mean_absolute_difference_in_changes_between_members_as_percent_of_their_mean_size": 26.5}, "RPBE against HSE06": {"on_each_member's_sign": {"agree": 4, "disagree": 0}, "on_each_pair's_order": {"agree": 6, "disagree": 0}, "mean_difference": 0.723, "mean_absolute_difference_as_percent_of_the_mean_size": 56.4, "mean_absolute_difference_in_changes_between_members_as_percent_of_their_mean_size": 29.3}}}]}